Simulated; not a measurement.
{"formula": "Sr3Sb2", "space_group": "Pnma", "property": "relaxed structure and formation energy", "method": {"name": "r²SCAN+rVV10", "program": "dft", "known_error": "On compounds with a large volume per atom in our tests, it missed measured formation enthalpies by 0.06 eV per atom and volumes by 1.7% on average. Its competing phases and elements may have used one too. Put on one zero, their energies agreed within 0.13 meV per atom in nine of ten, but about one magnetic run in fifty ended in another state."}, "notes": ["A learned potential took the relaxation's first steps, and DFT finished it. No distortion of lower symmetry was looked for, except any that an order of spins or orbitals brings, so the crystal may be unstable against one.", "The values with spin–orbit coupling rest on a further run, with no atom moved. All the others leave it out.", "The hull is built from a list of measured and predicted phases of these elements, in the same method. Most of those were relaxed by a learned potential and then loosely by DFT, which in a few left the potential's cell as it was.", "A label such as Sr1 counts that element's sites, in the structure's order.", "Without spin–orbit coupling, a narrow gap in r²SCAN+rVV10 of a compound of Sb, Te, Hg or Tl can be too wide as well as too narrow."], "values": {"formation_energy_eV_per_atom": -1.257, "energy_above_hull_meV_per_atom": 0, "cohesive_energy_eV_per_atom": 3.54, "band_gap_eV": 1.1, "gap_is_direct": false, "least_direct_gap_eV": 1.18, "density_g_per_cm3": 4.49, "volume_Å3_per_atom": 37.44, "magnetic_order": "none", "formation_energy_with_spin_orbit_eV_per_atom": -1.258, "band_gap_with_spin_orbit_eV": 1.04, "least_direct_gap_with_spin_orbit_eV": 1.12, "dimensions_of_bonding": 3, "is_polar": false, "nearest_neighbours_Å": {"Sr–Sb": 3.25}, "neighbours": {"Sr1": "5 Sb at 3.25 to 3.69 Å and 7 Sr at 4.14 to 4.31 Å", "Sr2": "5 Sb (1 at 3.32, 2 at 3.35 and 2 at 3.50 Å) and 8 Sr (1 at 3.66 and 7 at 4.20 to 4.42 Å)", "Sr3": "5 Sb (2 at 3.33, 1 at 3.44 and 2 at 3.46 Å) and 5 Sr (1 at 3.66, 2 at 4.03 and 2 at 4.14 Å)", "Sb1": "8 Sr at 3.35 to 3.69 Å", "Sb2": "7 Sr at 3.25 to 3.48 Å"}, "lowest_mixture_of_other_formulas": [{"formula": "Sr5Sb3", "space_group": "P6_3/mcm", "share_of_atoms": 0.533, "formation_energy_eV_per_atom": -1.224, "structure_is_from": "the Materials Project"}, {"formula": "Sr4Sb3", "space_group": "Pbam", "share_of_atoms": 0.467, "formation_energy_eV_per_atom": -1.261, "structure_is_from": "OQMD"}], "energy_above_that_mixture_meV_per_atom": -16}, "structure": {"cell": {"a": 8.527, "b": 4.845, "c": 18.123}, "sites": [["Sr", "4c", 0.0155, 0.25, 0.1077], ["Sr", "4c", 0.1425, 0.25, 0.7182], ["Sr", "4c", 0.3672, 0.25, 0.9369], ["Sb", "4c", 0.1505, 0.25, 0.3009], ["Sb", "4c", 0.2688, 0.25, 0.5451]], "relaxed_in": "r²SCAN+rVV10", "before_relaxation": {"source": "a guess, made by putting other elements into another crystal's structure, and relaxing or resizing it with learned potentials", "space_group": "Pnma", "cell": {"a": 8.535, "b": 4.883, "c": 18.192}, "sites": [["Sr", "4c", 0.017, 0.25, 0.1081], ["Sr", "4c", 0.1414, 0.25, 0.7197], ["Sr", "4c", 0.3659, 0.25, 0.9368], ["Sb", "4c", 0.1521, 0.25, 0.3016], ["Sb", "4c", 0.2684, 0.25, 0.5465]]}}, "notes_on_the_results": {"notes": ["The formation energy is relative to fcc Sr (ferromagnetic in r²SCAN+rVV10, unlike the real metal; the moments lower it by about 8 meV per atom) and rhombohedral Sb.", "Another structure of this formula, one built by analogy with a form of Sr₃P₂, in space group I-42d, lies 17 meV per atom above the crystal.", "The relaxed crystal is itself among the listed phases, one built by analogy with a form of Ca₂CdSb₂.", "No moments survive from a start with parallel spins.", "The band gap is indirect, from Γ to the zone-boundary point k = (0, 0.5, 0.5). The least direct gap lies at Γ. Here k is in the reciprocal axes of the conventional cell."]}, "run_times": {"relaxation_and_ground_state": ["The learned potential PET-MAD, first guess at the structure, which DFT may not use (20 atoms): 8 s on 4 vCPUs (Intel Xeon).", "r²SCAN+rVV10 single point, 2 runs (20 atoms): 18 s (8 k-points) and 30 s (12 k-points, spin-polarised) on 4 vCPUs (AMD EPYC).", "r²SCAN+rVV10 relaxation, 2 runs (20 atoms): 16 s (12 k-points, 5 steps) and 17 s (48 k-points, 2 steps) on 16 vCPUs (AMD EPYC).", "r²SCAN+rVV10 single point with band energies, 2 runs (20 atoms, 12 k-points): 15 s (bands at 32 k-points) and 16 s (bands at 21 k-points) on 16 vCPUs (AMD EPYC).", "r²SCAN+rVV10+SOC single point with band energies (20 atoms, 8 k-points, bands at 13 k-points): 32 s on 16 vCPUs (AMD EPYC).", "Together these used 29 vCPU-minutes."]}}